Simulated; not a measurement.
{"formula": "K2TlCeCl6", "space_group": "P2_1/c", "property": "refractive index and optical absorption", "method": {"name": "r²SCAN+U by independent particles, moved to HSE06's gap, without excitons, local fields, phonons or spin–orbit coupling", "program": "dft", "known_error": "We have no test on magnets, and in our tests on 54 other crystals with direct gaps over 1.2 eV, it missed the refractive index measured below the gap by 3% on average."}, "notes": ["Spin–orbit coupling, which is left out, splits a partly filled f shell, and may change the gap and this spectrum markedly.", "The onsets share the error of HSE06's gap. We have no test on such magnets, and in our tests on 44 magnetic insulators of 3d metals HSE06 missed the measured gap by 0.7 eV on average.", "Coordinates of k are in the reciprocal axes of the conventional cell.", "The remaining notes are on the crystal's structure and ground state.", "In our tests on UO₂, CeO₂ and CeF₃, the gap in r²SCAN+U was about 1 to 3 eV too narrow (against the measured gaps in Chen and Kaltsoyannis, J. Phys. Chem. C 126, 11426, 2022; Lukens et al., Chemical Science, 2023; and Itoh et al., Journal of Luminescence, 2009).", "r²SCAN+U can choose the wrong magnetic order, or give one to a crystal that really has none."], "caution": "Some of these results are doubtful; see the notes after them.", "values": {"refractive_index_at_long_wavelengths": 1.61, "electronic_permittivity": 2.6, "refractive_index_at_589_nm": 1.63, "refractive_index_at_589_nm_by_polarisation": {"at 14° from c": 1.62, "at 19° from a": 1.63, "along b": 1.63}, "birefringence_at_long_wavelengths": 0.012, "birefringence_at_589_nm": 0.013, "abbe_number": 52, "onset_of_direct_absorption_at_1_per_μm_eV": 6.16, "onset_above_band_gap_eV": 1.37, "onset_of_direct_absorption_at_10_per_μm_eV": 7.19, "direct_absorption_at_589_nm_per_μm": 0, "efficiency_of_an_ideal_solar_cell_0.5_μm_thick_by_direct_absorption_percent": 0.0}, "structure": {"cell": {"a": 7.524, "b": 8.154, "c": 12.746, "beta": 122.44}, "sites": [["K", "4e", 0.2043, 0.0799, 0.7368], ["Tl", "2a", 0, 0, 0], ["Ce", "2d", 0.5, 0, 0.5], ["Cl", "4e", 0.1443, 0.1723, 0.444], ["Cl", "4e", 0.2487, 0.7207, 0.4114], ["Cl", "4e", 0.4144, 0.0748, 0.2655]], "relaxed_in": "r²SCAN+U (U = 1 eV on Ce)", "starting_structure": "a calculated one from the Alexandria database"}, "ground_state": {"method": "r²SCAN+U", "program": "dft", "energy_above_hull_meV_per_atom": 34, "magnetic_order": "ferromagnetic", "kind_of_order_is_decided_in_this_method": false}, "notes_on_the_results": {"notes": ["Every transition is moved up by 2.64 eV, which makes the least direct gap 4.79 eV, as in HSE06. That is also its band gap.", "The transition across r²SCAN+U's least direct gap, at the zone-boundary point k = (0.5, 0.5, −0.5), is forbidden or nearly so: its Kane energy 2|p|²/m is under 0.01 eV. No transition at that point up to 3.0 eV higher has a mean Kane energy of 1 eV.", "Direct absorption that is under 1 per μm, but can still matter in a thick piece, begins at the least direct gap of 4.79 eV.", "Some polarisation reaches 1 per μm at 6.09 eV, and at 6.19 eV all of them do, a spread of 0.10 eV. The first polarisation lies at 11° from c and the last along b, 90° apart.", "Up to 12 eV, the mean ε₂, smoothed by 0.1 eV, has peaks of 0.27 at 6.4 eV, 0.51 at 7.3 eV, 2.5 at 8.0 eV and 5.2 at 9.0 eV.", "The shift exceeds the gap that it corrects, so the strength of the absorption near the edge is uncertain. Where that absorption is strong, the index is uncertain too, even at long wavelengths. In a magnet one shift for all transitions is crude, and those within an ion's own shell, which colour many such crystals, are missing. With Tl, spin–orbit coupling could lower the edge by anything from almost nothing to about 1.2 eV, and no value from this spectrum is corrected for that. If p, d or f levels of Tl form a band edge, spin–orbit coupling mixes them, which can brighten a weak or forbidden transition, though not one that parity forbids, and can shrink the spread between polarisations. r²SCAN+U misplaces the f levels of Ce, so the transitions from or to them are unreliable.", "The remaining notes are on the crystal's structure and ground state.", "The magnetic order is undecided, since the lowest states are too close to rank with confidence. The spins lie 7.5 Å or more apart and hardly couple, so they would be paramagnetic at all but the lowest temperatures."]}, "run_times": {"this_property": ["HSE06 single point with band energies (20 atoms, 12 k-points, bands at 6 k-points, spin-polarised): 8.5 min on 32 vCPUs (Intel Xeon).", "r²SCAN+U single point with independent-particle optics, 2 runs (20 atoms, 60 k-points, spin-polarised): 2.1 min (1 k-point for the optics, 64 empty bands) and 31 min (138 empty bands, k·p interpolation between the k-points) on 16 vCPUs (Intel Xeon).", "Together these used 13 vCPU-hours."]}}